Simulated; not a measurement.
{"formula": "MnPaO5", "space_group": "C2/c", "property": "band gap", "method": {"name": "HSE06, without phonons or spin–orbit coupling", "program": "dft", "known_error": "In our tests HSE06 left no gap in two magnets that are measured to have one of about 1 eV or more."}, "notes": ["The calculation keeps the crystal's symmetry, so it could miss a gap that needs orbitals or charges to order, or atoms to pair.", "The remaining notes are on the crystal's structure and ground state.", "Few compounds of Pa have been made, so a missing competing phase is likelier than usual.", "Without a U, r²SCAN can turn an insulating oxide or halide with moments into a metal.", "r²SCAN can give a metal moments that are too large, or that the real one lacks, and can choose the wrong order."], "caution": "The crystal's structure or ground state is in some doubt; see the notes after the results.", "values": {"band_gap_eV": 0.0}, "structure": {"cell": {"a": 8.557, "b": 6.289, "c": 7.311, "beta": 115.12}, "sites": [["Mn", "4a", 0, 0, 0], ["Pa", "4e", 0, 0.4534, 0.25], ["O", "4e", 0, 0.0695, 0.25], ["O", "8f", 0.0161, 0.2914, 0.9711], ["O", "8f", 0.2382, 0.0298, 0.6226]], "relaxed_in": "r²SCAN", "starting_structure": "a calculated one from the Alexandria database"}, "ground_state": {"method": "r²SCAN", "program": "dft", "energy_above_hull_meV_per_atom": 202, "band_gap_eV": 0.0, "band_gap_with_spin_orbit_eV": 0.0, "magnetic_order": "ferromagnetic", "kind_of_order_is_decided_in_this_method": false}, "notes_on_the_results": {"notes": ["The bands touch, cross or nearly do, so any gap is under 0.05 eV.", "The band edges aren't followed once the gap has closed, so how far the bands overlap or have crossed is unknown.", "It isn't counted as a half-metal in HSE06: the minority spin has a gap of 3.33 eV, but the Fermi level lies at or beyond its lower edge.", "The remaining notes are on the crystal's structure and ground state.", "The magnetic order is undecided, since the lowest states are too close to rank with confidence."]}, "run_times": {"this_property": ["HSE06 single point with band energies, 4 runs (14 atoms, 98 k-points, bands at 13 k-points, spin-polarised): 7.6 to 12 min each on 16 vCPUs (Intel Xeon), summing to 41 min.", "PBEsol+U single point, 7 runs (14 atoms, 16 k-points, spin-polarised): 10 to 25 s each on 4 vCPUs (Intel Xeon), summing to 1.9 min.", "PBEsol+U search for the lowest filling of the orbitals (14 atoms, 16 k-points, spin-polarised, light settings): 18 s on 4 vCPUs (Intel Xeon).", "Together these used 11 vCPU-hours."]}}